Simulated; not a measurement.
{"formula": "Hf2Nb3Ga4", "space_group": "P2_1/c", "property": "electric field gradients and quadrupole couplings", "method": {"name": "r²SCAN", "program": "dft", "known_error": "In our tests on 74 crystals, 83 quadrupole couplings of various elements lay typically 10% from the measured ones, and within 25% four times in five, though small ones can be far off."}, "notes": ["The gradients are for atoms at rest. Vzz is the tensor's principal value of largest size. A coupling is the size of eQVzz/h, for the isotope's tabulated quadrupole moment Q (Stone, IAEA, INDC(NDS)-0833, 2021). A site's number counts its element's sites in the structure's order.", "Spin–orbit coupling is left out, which can move the gradients at and beside Hf. In our tests it moved some heavy elements' by next to nothing, and Bi's in Bi₂Se₃ by over half."], "caution": "Some of these results are doubtful; see the notes after them.", "values": {"sites": {"Hf": {"Vzz_1e21_V_per_m2": 8.26, "asymmetry": 0.97, "isotope": "177Hf", "quadrupole_coupling_size_MHz": 673, "highest_NQR_line_MHz": 129}, "Nb1": {"Vzz_1e21_V_per_m2": -4.62, "asymmetry": 0.93, "isotope": "93Nb", "quadrupole_coupling_size_MHz": 35.8, "highest_NQR_line_MHz": 5.52}, "Nb2": {"Vzz_1e21_V_per_m2": 2.2, "asymmetry": 0.69, "isotope": "93Nb", "quadrupole_coupling_size_MHz": 17.1, "highest_NQR_line_MHz": 2.73}, "Ga1": {"Vzz_1e21_V_per_m2": 4.69, "asymmetry": 0.54, "Vzz_axis": "at 37° to its shortest bond (to Ga)", "isotope": "69Ga", "quadrupole_coupling_size_MHz": 19.4, "highest_NQR_line_MHz": 10.2}, "Ga2": {"Vzz_1e21_V_per_m2": -5.21, "asymmetry": 0.01, "Vzz_axis": "towards a neighbouring Nb", "isotope": "69Ga", "quadrupole_coupling_size_MHz": 21.5, "highest_NQR_line_MHz": 10.8}}}, "structure": {"cell": {"a": 7.025, "b": 7.019, "c": 6.832, "beta": 110.02}, "sites": [["Hf", "4e", 0.3122, 0.1662, 0.4354], ["Nb", "2a", 0, 0, 0], ["Nb", "4e", 0.2458, 0.6885, 0.2562], ["Ga", "4e", 0.0215, 0.1275, 0.6339], ["Ga", "4e", 0.4256, 0.5306, 0.6459]], "relaxed_in": "r²SCAN", "starting_structure": "a calculated one from the Alexandria database"}, "ground_state": {"method": "r²SCAN", "program": "dft", "energy_above_hull_meV_per_atom": 0, "magnetic_order": "none"}, "notes_on_the_results": {"notes": ["By Löwdin's projections, Ga1's p orbital along the axis of Vzz holds 0.80 electrons, and the two across it 0.86 each on average; Ga2's p orbital along the axis of Vzz holds 0.87 electrons, and the two across it 0.82 each on average. These counts move charge from anions to cations, so they compare only between sites with like neighbours, and to about 0.03 electron. In our tests an imbalance of under 0.2 electron followed the gradient poorly.", "At Hf, Nb1 and Nb2, a coarser mesh of k-points may change the gradient by up to a quarter, or by 0.04 × 10²¹ V/m² where it is small.", "Where the asymmetry is near 1, Vzz's sign and axis say little."]}, "run_times": {"this_property": ["r²SCAN single point with electric field gradients, 2 runs (18 atoms): 23 s (280 k-points) and 50 s (576 k-points) on 16 vCPUs (AMD EPYC).", "r²SCAN single point (18 atoms, 280 k-points): 40 s on 16 vCPUs (AMD EPYC).", "Together these used 30 vCPU-minutes."]}}